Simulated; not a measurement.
{"formula": "Hg3OCl4", "space_group": "P2_13", "property": "electric field gradients and quadrupole couplings", "method": {"name": "r²SCAN", "program": "dft", "known_error": "These runs use's own PAW data, which differ from the ground state's."}, "notes": ["The gradients are for atoms at rest. Vzz is the tensor's principal value of largest size. A coupling is the size of eQVzz/h, for the isotope's tabulated quadrupole moment Q (Stone, IAEA, INDC(NDS)-0833, 2021). A site's number counts its element's sites in the structure's order.", "Spin–orbit coupling is left out, which can move the gradients at and beside Hg. In our tests it moved some heavy elements' by next to nothing, and Bi's in Bi₂Se₃ by over half.", "We haven't compared a gradient at Hg with measurement, so the known error doesn't cover it.", "The remaining notes are on the crystal's structure and ground state.", "The gap of a halide in r²SCAN is typically 25 to 35% too narrow, by our tests."], "values": {"sites": {"Hg": {"Vzz_1e21_V_per_m2": -52.4, "asymmetry": 0.14, "Vzz_axis": "towards a neighbouring O", "isotope": "201Hg", "quadrupole_coupling_size_MHz": 491, "highest_NQR_line_MHz": 246}, "O": {"Vzz_1e21_V_per_m2": -15.8, "asymmetry": 0.0, "isotope": "17O", "quadrupole_coupling_size_MHz": 9.79, "highest_NQR_line_MHz": 2.94}, "Cl1": {"Vzz_1e21_V_per_m2": -1.74, "asymmetry": 0.0, "isotope": "35Cl", "quadrupole_coupling_size_MHz": 3.44, "highest_NQR_line_MHz": 1.72}, "Cl2": {"Vzz_1e21_V_per_m2": 23.3, "asymmetry": 0.13, "isotope": "35Cl", "quadrupole_coupling_size_MHz": 45.9, "highest_NQR_line_MHz": 23.0}}}, "structure": {"cell": {"a": 9.316}, "sites": [["Hg", "12b", 0.0174, 0.268, 0.4288], ["O", "4a", 0.9296, 0.9296, 0.9296], ["Cl", "4a", 0.321, 0.321, 0.321], ["Cl", "12b", 0.0565, 0.5861, 0.2236]], "relaxed_in": "r²SCAN", "starting_structure": "a measured one from the Crystallography Open Database"}, "ground_state": {"method": "r²SCAN", "program": "dft", "energy_above_hull_meV_per_atom": 0, "magnetic_order": "none"}, "notes_on_the_results": {"notes": ["Among the atoms of Hg, Vzz lies along 12 different directions."]}, "run_times": {"this_property": ["r²SCAN single point with electric field gradients (32 atoms, 54 k-points): 74 s on 4 vCPUs (Intel Xeon)."]}}